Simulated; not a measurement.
{"formula": "K6PuO6", "space_group": "R-3", "property": "magnetic ordering temperature, exchange couplings and magnons", "method": {"name": "r²SCAN+U (U = 1 eV on Pu) fit to collinear orders' energies, with a classical Monte Carlo", "program": "The DFT code and UppASD 6.0.2", "known_error": "Our tests had too few crystals with such spins to give its error."}, "notes": ["These values belong to the calculated collinear order, which may well not be the real one, and another order would have others.", "The couplings are from the energies of collinear orders, with the relaxed crystal held. 6 runs were made, in cells of up to 26 atoms. The k-meshes have 24 to 27 points.", "The Curie–Weiss temperature is much rougher than an ordering temperature, and can have the wrong sign where couplings compete.", "With the same couplings, quantum spins S would have mean-field and Curie–Weiss temperatures (S + 1)/S times as large as these classical ones.", "With a U the couplings and magnons may still be too strong. Classical spins order too low, which can hide that in the temperature.", "The remaining notes are on the crystal's structure and ground state.", "With spin–orbit coupling a gap in r²SCAN+U is usually too narrow, so it needn't be nearer the real one than the gap without.", "r²SCAN+U can choose the wrong magnetic order, or give one to a crystal that really has none."], "caution": "The crystal's structure or ground state is in some doubt; see the notes after the results.", "structure": {"cell": {"a": 10.157, "c": 8.169}, "sites": [["K", "18f", 0.0477, 0.2602, 0.6625], ["Pu", "3a", 0, 0, 0], ["O", "18f", 0.0366, 0.1837, 0.1501]], "relaxed_in": "r²SCAN+U (U = 1 eV on Pu)", "starting_structure": "a guess, made by putting other elements into another crystal's structure, and relaxing or resizing it with learned potentials"}, "values": {"curie_temperature_K": null}, "ground_state": {"method": "r²SCAN+U", "program": "dft", "energy_above_hull_meV_per_atom": 0, "magnetic_order": "ferromagnetic", "kind_of_order_is_decided_in_this_method": false}, "notes_on_the_results": {"notes": ["Because of the f moments of Pu, none of the figures below is given as a value.", "They are fitted to E = −Σ J e·e over pairs of unit vectors, so a positive J favours parallel spins. There are 3 couplings, out to 8.2 Å, which take in those of longer bonds. They have as many terms as there are energies, so nothing tests the fit. The spins are Pu 2.0 μB, by the orders' net moments. Spin–orbit coupling is left out, and the functional describes the f moments of Pu badly, so what follows may be far from the truth.", "The chief couplings in meV, each with the first atom's number of such neighbours: Pu–Pu +0.03 (6 at 6.47 Å), −0.02 (6 at 8.00 Å), 0.00 (2 at 8.17 Å).", "All of one atom's couplings add up to: Pu +0.08 meV.", "Cooled in UppASD, the model ends in a spiral with a period of about 15 Å, 0.05 meV per spin below this order. That gain is 56.4% of the cooled state's energy. In that state the Pu–Pu pairs at 6.47 Å that are parallel in this order have a mean cosine of +0.42, and the Pu–Pu pairs at 8.00 Å that are parallel in this order have a mean cosine of −0.65.", "In a classical Monte Carlo (UppASD) the cooled state orders at 0.41 K, against 0.66 K in mean field. That state isn't the collinear order that was calculated. The Curie–Weiss temperature is +0.29 K for these classical spins.", "The remaining notes are on the crystal's structure and ground state.", "The ground state's moments on plutonium are the spins alone, without the orbital moments that spin–orbit coupling brings. The real moments on plutonium, and their order, may be quite different, or they may vanish.", "The magnetic order is undecided, since the lowest states are too close to rank with confidence."]}, "run_times": {"this_property": ["r²SCAN+U single point, 6 runs (26 atoms, spin-polarised): from 17 s (3×3×3 k-mesh) to 54 s (24 k-points) on 16 vCPUs (Intel Xeon), summing to 3.2 min.", "UppASD, classical Heisenberg Monte Carlo temperature scan with the model's ground state (1 spin and 7 couplings per cell, supercells of some thousands of spins): 55 s on 16 vCPUs (AMD EPYC).", "Together these used 66 vCPU-minutes."]}}